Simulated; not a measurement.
{"formula": "UNiRuPt", "space_group": "Pmmm", "property": "Bader charges", "method": {"name": "r²SCAN, with Bader's analysis of the density", "program": "our DFT code", "known_error": "In our tests on over 100 crystals, our DFT code's and VASP's mean charges of an element differed by 0.01 e in the median, and by about 0.3 e at most, in perchlorates, where our DFT code's match a calculation with all the electrons."}, "notes": ["A Bader charge is not an oxidation state: in a salt it's usually smaller, and in an alloy it also counts how the atoms share the space.", "Our own script averages the atoms' charges, and gives any maximum of the density on a bond between two like atoms of a non-metal or metalloid to those atoms.", "Electrons between the atoms, as in an electride, count as an atom's unless the density has a maximum there.", "The values leave out spin–orbit coupling.", "The remaining notes are on the crystal's structure and ground state.", "A partly filled 5f shell has several states in r²SCAN, and a calculation can end in one that is up to 0.1 eV per atom above the lowest, with another gap and another ranking of the magnetic orders. In our tests, r²SCAN's volumes for metals with moments on uranium ran from 4% too small to 7% too large.", "DFT can miss strong correlation in the 5f bands of uranium, so the real states at the Fermi level may be quite different."], "caution": "The crystal's structure or ground state is in some doubt; see the notes after the results.", "structure": {"cell": {"a": 3.818, "b": 3.88, "c": 4.197}, "sites": [["U", "1a", 0, 0, 0], ["Ni", "1d", 0.5, 0, 0.5], ["Ru", "1f", 0.5, 0.5, 0], ["Pt", "1g", 0, 0.5, 0.5]], "relaxed_in": "r²SCAN", "starting_structure": "a calculated one from the Alexandria database"}, "values": {"mean_charges_e": {"U": 1.4, "Ni": -0.09, "Ru": -0.37, "Pt": -0.94}, "mean_basin_volumes_Å3": {"U": 16.7, "Ni": 11.8, "Ru": 15.4, "Pt": 18.3}}, "ground_state": {"method": "r²SCAN", "program": "our DFT code", "energy_above_hull_meV_per_atom": 31, "magnetic_order": "ferromagnetic", "kind_of_order_is_decided_in_this_method": false}, "notes_on_the_results": {"notes": ["The remaining notes are on the crystal's structure and ground state.", "The ground state's moments on uranium are the spins alone, without the orbital moments that spin–orbit coupling brings. The real moments on uranium, and their order, may be quite different, and in many such metals they vanish.", "The magnetic order is undecided, since the lowest states are too close to rank with confidence. DFT often gives a metal weak moments that the real one lacks, so this one's may not be real.", "Spin–orbit coupling takes the ground state's density of states at the Fermi level from 0.85 to 0.40 per eV per atom. So large a change may come from a sharp peak, and is then unreliable.", "The moments vanish in a run with spin–orbit coupling, so the magnetic order that is given may exist only without it."]}, "run_times": {"this_property": ["Our DFT code, r²SCAN single point with Bader charges (4 atoms, 3,168 k-points, spin-polarised): 46 s on 16 vCPUs (AMD EPYC)."]}}